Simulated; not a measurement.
{"step": "SiHCl3* → SiHCl2* + Cl*", "covered_by": "Ni*, 24 in the cell, or 22.9 a nm²", "face": "δ-Ni₂Si(100)", "about": "Part of a network of reactions for the thermal atomic layer deposition of Ni2Si on itself. The slab was cut from the crystal at rev-vdW-DF2's lattice (a = 5.016, b = 3.715, c = 7.040 Å), and is 6.9 Å thick, with its lowest 44% of atoms held and Ni outermost. In rev-vdW-DF2 it had the lowest surface energy, by only 1 to 3%, of 57 endings of 9 low-index faces that aren't polar, each in its smallest cell, at chemical potentials midway between those of the film's equilibria with its two neighbouring solids. In rev-vdW-DF2's tests of this slab with Cl, CO and an adatom, a finer k-mesh than the energies' moved an energy of adsorption by up to 0.007 eV (0.5%), a wider cell (where the site was the same) by 0.009 eV (0.7%), and more held layers by 0.07 eV (5.0%), where the percentages are of those energies' mean size. The film is taken to be this form of the crystal, though it may grow in another, or be amorphous.", "method": "Plane-wave PAW DFT in our DFT code. rev-vdW-DF2 made the structures and vibrations, from starts that learned potentials proposed, and r²SCAN+rVV10, optB88-vdW and RPBE are single points on those structures. optB88-vdW is close kin to rev-vdW-DF2, so their agreement shows little. RPBE has no dispersion, so it binds large fragments too weakly, to the slab and to each other. A star marks what is adsorbed. Energies are electronic, with no zero-point energy unless they say so. PET-MAD ran with D3 dispersion. The slab is Ni48Si24, with its lowest 32 atoms held, in a cell of 1.05 nm² by 27.5 Å, with a dipole correction. Its k-mesh is 2×2 shifted for structures and 3×3 for energies, which are extrapolated from a Gaussian smearing of 0.2 eV. Each energy had a search for lower electronic states. rev-vdW-DF2's also tested for a magnet, and the other methods have spin only where it found one. In a bond or a structure the slab's atoms are marked (s) and the layer's (l), and z is from the slab's highest atom under the layer alone. Atoms count as bonded within 1.22 times the sum of their covalent radii plus 0.1 Å, and hollows of different stacking aren't told apart. Wavenumbers are with the slab held still, so by the reduced mass the stretch of a bond to one of its atoms is too low, by up to about half where that atom is much the lighter. The layer is held still too, so the stretch of a heavy atom's bond to one of its light atoms can be several times too low. The layer serves as the surface. Its atoms stay near their places in the lowest arrangement found in which all touch the slab, and none of the slab's moves by over about 1.8 Å. Each energy is taken against that layer alone. Whatever the equation names is added to the whole layer. Whether such a layer would form, or last at a process's temperature, isn't tested here. Each reactant and product is at its lowest found, in a cell of its own with the whole layer. But SiHCl3* was sought by landing the free molecule, so a lower form may lie behind a barrier. A path may pass through such a form, and the values still count from the given one.", "the_layer_alone_in_rev-vdW-DF2": {"copies_by_their_bonds": {"Ni to 1 Ni": 8, "Ni to 3 Ni and 2 Si": 4, "Ni to 3 Ni": 4, "Ni to 1 Ni and 1 Si": 4, "Ni to 4 Ni and 1 Si": 4}, "contacts_of_bonding_length_between_copies": {"Ni–Ni": 72}}, "search": "The learned potential PET-MAD began 18 scans and 40 guesses with the bonds half made, and refined the lowest. DFT tried 3 of its lowest paths, and a lower one may exist. Moves between sites are taken to be faster than the step.", "known_errors": ["Against 15 barriers of small molecules on Ru, Rh, Ir and NiAl, derived from measurements (three are those of functionals that match molecular beams, one of them RPBE), the mean absolute error was 0.41 eV (46% of the mean size) in rev-vdW-DF2, 0.50 (55%) in r²SCAN+rVV10, 0.35 (39%) in optB88-vdW and 0.16 (18%) in RPBE. On average rev-vdW-DF2 put the 7 from the gas 0.56 eV (77%) too low, the 5 splittings on the surface 0.29 eV (31%) too low and the 3 recombinations 0.28 eV (22%) too high. In rev-vdW-DF2, 29 differences between them of over 0.2 eV (0.87 on average) were 58% off, and 86% had the right sign. So rev-vdW-DF2 missed our pass mark (0.2 eV and 25%, with differences under 50% off and 85% right in sign). RPBE met it. Trends between faces are barely tested. No measured case had a halogen, a precursor or a large ligand, or was on Mo or a silicide.", "That check is of clean faces. Among spectators only two values were checked, water's binding among O on Ru and CO's barrier to burning among O on Rh (with 0.44 of a layer, against the measured 0.5), and the mean absolute error was 0.18 eV (20% of the mean size) in rev-vdW-DF2, 0.33 (37%) in r²SCAN+rVV10, 0.18 (21%) in optB88-vdW and 0.27 (30%) in RPBE. These are too few for a pass.", "A lower arrangement may exist. A fragment that is no step's reactant has seldom had such a start.", "Of 161 random states and tops on covered faces, a search twice as long from another seed found one lower by over 0.1 eV for 29 (18%), by 1.12 eV at most, and only a higher one for 25. It found one for 1 of the 2 that had none.", "In 14 random cases with no spin in the narrower cells, VASP's r²SCAN+rVV10 gave the saddles' heights over their two ends within 0.008 eV of this program's on average (1.0% of their mean size), and 0.04 eV at worst."], "outcome": "The top is a saddle that was converged on DFT's forces, with a negative curvature along its mode. DFT relaxations from its two sides gave the structures before and after it. Those could stop at 0.05 eV/Å, so either may be a shelf and no true minimum. The saddle's mode hardly changes the reacting Si–Cl distance, so it's mainly another motion, such as a turn, a slide or an approach to the slab.", "top_above_the_reactants_eV": {"covered": {"rev-vdW-DF2": 0.21, "r²SCAN+rVV10": 0.32, "optB88-vdW": 0.2, "RPBE": 0.42, "range": "0.22 eV, 77% of their mean size (0.12 eV without RPBE)"}, "clean": {"rev-vdW-DF2": 0.26, "r²SCAN+rVV10": 0.28, "optB88-vdW": 0.28, "RPBE": 0.3}}, "top_above_the_free_molecule_eV": {"covered": {"rev-vdW-DF2": -0.77, "r²SCAN+rVV10": -0.81, "optB88-vdW": -0.83, "RPBE": 0.4, "range": "1.23 eV, 175% of their mean size (0.06 eV without RPBE)", "signs": "differ, but only by RPBE's"}, "clean": {"rev-vdW-DF2": -1.31, "r²SCAN+rVV10": -1.53, "optB88-vdW": -1.24, "RPBE": -0.32}}, "top_above_the_products_eV": {"covered": {"rev-vdW-DF2": 2.43, "r²SCAN+rVV10": 2.77, "optB88-vdW": 2.26, "RPBE": 2.33, "range": "0.51 eV, 21% of their mean size (0.51 eV without RPBE)"}, "clean": {"rev-vdW-DF2": 0.93, "r²SCAN+rVV10": 1.11, "optB88-vdW": 0.81, "RPBE": 0.74}}, "reaction_energy_eV": {"covered": {"rev-vdW-DF2": -2.22, "r²SCAN+rVV10": -2.45, "optB88-vdW": -2.06, "RPBE": -1.92, "range": "0.53 eV, 25% of their mean size (0.39 eV without RPBE)", "signs": "agree"}, "clean": {"rev-vdW-DF2": -0.68, "r²SCAN+rVV10": -0.83, "optB88-vdW": -0.53, "RPBE": -0.44}}, "rise_of_the_top_from_the_clean_face_eV": {"rev-vdW-DF2": 0.54, "r²SCAN+rVV10": 0.72, "optB88-vdW": 0.41, "RPBE": 0.72, "range": "0.31 eV, 52% of their mean size (0.31 eV without RPBE)", "signs": "agree"}, "rates": {"about": "By transition-state theory, at kT/h over the highest in free energy of the top and the two sides, with no tunnelling, diffusion or count of equivalent paths. Where two fragments meet, a constant is per site, and is to be multiplied by both coverages. The adsorbate's atoms vibrate harmonically on a rigid slab, with imaginary modes and those under 50 cm⁻¹ raised to that, which understates the entropy of what is loosely bound. They leave out the layer's own vibrations and the entropy of its arrangements.", "°C": [200, 300, 400], "forward": {"rev-vdW-DF2_zero_point_change_to_the_top_eV": 0.0, "rev-vdW-DF2_prefactor_over_the_top_at_300_°C_per_s": "1.9e+12", "log10_rate_constant_per_s": {"rev-vdW-DF2": [10.0, 10.4, 10.7], "r²SCAN+rVV10": [8.9, 9.5, 9.9], "optB88-vdW": [10.1, 10.5, 10.8], "RPBE": [7.8, 8.6, 9.2], "range": [2.3, 1.9, 1.6], "range_without_RPBE": [1.2, 1.0, 0.9]}}, "backward": {"rev-vdW-DF2_zero_point_change_to_the_top_eV": 0.06, "rev-vdW-DF2_prefactor_over_the_top_at_300_°C_per_s": "3.9e+12", "log10_rate_constant_per_s": {"rev-vdW-DF2": [-13.9, -9.3, -6.1], "r²SCAN+rVV10": [-17.5, -12.3, -8.6], "optB88-vdW": [-12.2, -7.9, -4.8], "RPBE": [-12.9, -8.5, -5.4], "range": [5.3, 4.4, 3.8], "range_without_RPBE": [5.3, 4.4, 3.8]}}, "from_the_gas": {"about": "Of an ideal gas that is trapped at every collision, and then either leaves or takes this step, on 15 sites a nm².", "collisions_per_site_and_s_at_10_Pa": [6900.0, 6300.0, 5800.0], "log10_chance_per_collision": {"rev-vdW-DF2": [0.0, 0.0, 0.0], "r²SCAN+rVV10": [0.0, 0.0, 0.0], "optB88-vdW": [0.0, 0.0, 0.0], "RPBE": [-8.9, -8.0, -7.3], "range": [8.9, 8.0, 7.3], "range_without_RPBE": [0.0, 0.0, 0.0]}}}, "in_rev-vdW-DF2": {"apart": {"SiHCl3*": "Cl to 1 Ni (×2)", "Cl*": "Cl to 2 Ni", "SiHCl2*": "Cl to 1 Ni (×2); Si to 5 Ni; H to 1 Ni"}, "along_the_path": {"before": {"eV_against_the_top_on_the_structures_mesh": -0.13, "parting_Si2–Cl4_Å": 2.08, "bonded": "Cl to 1 Ni (×2)"}, "top": {"eV_against_the_top_on_the_structures_mesh": 0.0, "parting_Si2–Cl4_Å": 2.08, "bonded": "Cl to 1 Ni (×3)"}, "after": {"eV_against_the_top_on_the_structures_mesh": -1.38, "parting_Si2–Cl4_Å": 3.14, "bonded": "Cl to 1 Ni (×2); Si to 3 Ni; Cl to 2 Ni"}}, "at_the_top": {"bonds_to_the_slab_Å": {"Cl1–Ni(l)": [2.28], "Cl4–Ni(l)": [2.3], "Cl5–Ni(l)": [2.48]}, "own_bonds_Å": {"Cl1–Si2": 2.1, "Si2–H3": 1.48, "Si2–Cl4": 2.08, "Si2–Cl5": 2.08}, "bader_charge_e": -0.07, "bader_charges_e": {"Cl1": -0.7, "Si2": 2.67, "H3": -0.61, "Cl4": -0.71, "Cl5": -0.71}, "work_function_eV": {"the_layer_alone": 4.95, "with_it": 4.17}, "moment_of_the_cell_μB": {"the_layer_alone": 10.81, "with_it": 9.65}, "wavenumbers_cm-1": "87i 38 46 58 104 123 134 164 176 374 499 518 756 763 2203", "structure_Å": "Cl1 0.00 0.00 4.59; Si2 0.96 -1.82 5.01; H3 0.88 -1.87 6.48; Cl4 3.00 -1.81 4.60; Cl5 -0.01 -3.54 4.38; Ni(l) -0.30 0.46 2.38; Ni(l) 2.35 -1.96 2.40; Ni(l) 0.65 -3.81 2.00"}}, "notes": ["SiHCl3* is bound differently on the clean face (Cl to 1 Ni; Si to 1 Ni; H to 1 Ni), so the two faces' values are of unlike states.", "SiHCl3* is taken as it lands from the gas, with no full bond from its Si to the slab. A form with one may be much lower, and may be the one in which it lands on another face.", "The two faces' tops are bound in unlike ways, so their difference includes a change of path."], "doubts": ["Some of these results are doubtful; see the notes after them."], "notes_on_the_results": {"doubts": ["SiHCl3* has a moment in r²SCAN+rVV10 that differs from rev-vdW-DF2's by over 2 μB, so that energy may include the slab's own magnetism.", "In rev-vdW-DF2 2 of 5 starts of SiHCl3* didn't stay as they were. The lowest of those became SiCl3* + H*, 1.19 eV below the given state, which may be short-lived.", "On PET-MAD 63 of 112 starts of SiHCl3* broke up, so it may split as it lands. Its state is only the lowest that stayed whole.", "In rev-vdW-DF2 3 of 5 starts of SiHCl3* on the clean face didn't stay as they were. The lowest of those became SiCl3* + H*, 0.17 eV below the given state, which may be short-lived.", "On PET-MAD 28 of 112 starts of SiHCl3* on the clean face broke up, so it may split as it lands. Its state is only the lowest that stayed whole.", "Cl* has a moment in r²SCAN+rVV10 that differs from rev-vdW-DF2's by over 2 μB, so that energy may include the slab's own magnetism.", "SiHCl2* has a moment in r²SCAN+rVV10 that differs from rev-vdW-DF2's by over 2 μB, so that energy may include the slab's own magnetism.", "The top has a moment in r²SCAN+rVV10 that differs from rev-vdW-DF2's by over 2 μB, so that energy may include the slab's own magnetism.", "The layer alone has a moment in r²SCAN+rVV10 that differs from rev-vdW-DF2's by over 2 μB, so that energy may include the slab's own magnetism."]}, "run_times": ["a search for a fragment's layers with the learned potential PET-MAD (97 atoms): 2,556 s on 16 vCPUs (AMD EPYC).", "anneals by molecular dynamics, and relaxations with a learned potential, and not DFT (96 atoms): 114 s on one shared H100.", "relaxations with a learned potential, and not DFT (96 atoms): 1 s on one shared H100.", "rev-vdW-DF2 relaxation of a slab in our DFT code, 5 runs (96 atoms): 242 to 462 s each on 16 vCPUs (AMD EPYC, Intel Xeon).", "rev-vdW-DF2 single point on a slab in our DFT code, with a search for lower electronic states, 3 runs (96 atoms): 281 to 377 s each on 16 vCPUs (AMD EPYC, Intel Xeon).", "a search for a fragment's poses with the learned potential PET-MAD (101 atoms): 1,328 s on 16 vCPUs (Intel Xeon).", "a search for a step's saddles with the learned potential PET-MAD (101 atoms): 1,215 s on 16 vCPUs (AMD EPYC).", "rev-vdW-DF2 search for a saddle and its ends in our DFT code, with the learned potential PET-MAD choosing the steps (101 atoms): 3,802 s on 16 vCPUs (Intel Xeon).", "r²SCAN+rVV10 single point on a slab in our DFT code, with a search for lower electronic states (96 atoms): 3,176 s on 16 vCPUs (Intel Xeon).", "optB88-vdW single point on a slab in our DFT code, with a search for lower electronic states (96 atoms): 814 s on 16 vCPUs (Intel Xeon).", "RPBE single point on a slab in our DFT code, with a search for lower electronic states (96 atoms): 301 s on 16 vCPUs (Intel Xeon).", "rev-vdW-DF2 single point on a slab in our DFT code, with a search for lower electronic states (101 atoms): 185 s on 32 vCPUs (AMD EPYC).", "r²SCAN+rVV10 single point on a slab in our DFT code, with a search for lower electronic states (101 atoms): 625 s on 32 vCPUs (AMD EPYC).", "optB88-vdW single point on a slab in our DFT code, with a search for lower electronic states (101 atoms): 213 s on 32 vCPUs (AMD EPYC).", "RPBE single point on a slab in our DFT code, with a search for lower electronic states (101 atoms): 148 s on 32 vCPUs (AMD EPYC).", "rev-vdW-DF2 force constants of an adsorbate by finite differences in our DFT code (101 atoms): 932 s on 16 vCPUs (AMD EPYC)."]}